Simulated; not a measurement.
{"fragment": "SiH3SiH2", "formula": "Si2H5", "covered_by": "F*, 8 in the cell, or 7.1 a nm²", "face": "Mo(110)", "about": "Part of a network of reactions for the thermal atomic layer deposition of Mo on itself. The slab was cut from the crystal at rev-vdW-DF2's lattice (a = 3.149 Å), and is 6.7 Å thick, with its lowest 50% of atoms held. In rev-vdW-DF2's tests of this slab with Cl, CO and an adatom, a finer k-mesh than the energies' moved an energy of adsorption by up to 0.03 eV (1.5%), a wider cell (where the site was the same) by 0.02 eV (0.8%), and more held layers by 0.02 eV (0.9%), where the percentages are of those energies' mean size. ", "method": "Plane-wave PAW DFT in our DFT code. rev-vdW-DF2 made the structures and vibrations, from starts that learned potentials proposed, and r²SCAN+rVV10, optB88-vdW and RPBE are single points on those structures. optB88-vdW is close kin to rev-vdW-DF2, so their agreement shows little. RPBE has no dispersion, so it binds large fragments too weakly, to the slab and to each other. A star marks what is adsorbed. Energies are electronic, with no zero-point energy unless they say so. PET-MAD ran with D3 dispersion. The slab is Mo64, with its lowest 32 atoms held, in a cell of 1.12 nm² by 22.5 Å, with a dipole correction. Its k-mesh is 2×2 shifted for structures and 3×3 for energies, which are extrapolated from a Gaussian smearing of 0.2 eV. Each energy had a search for lower electronic states. rev-vdW-DF2's also tested for a magnet, and the other methods have spin only where it found one. In a bond or a structure the slab's atoms are marked (s) and the layer's (l), and z is from the slab's highest atom under the layer alone. Atoms count as bonded within 1.22 times the sum of their covalent radii plus 0.1 Å, and hollows of different stacking aren't told apart. Wavenumbers are with the slab held still, so by the reduced mass the stretch of a bond to one of its atoms is too low, by up to about half where that atom is much the lighter. The layer is held still too, so the stretch of a heavy atom's bond to one of its light atoms can be several times too low. The layer's copies are spectators, and whatever the equation names is added to them. Every structure has that same count, which stay whole on the slab but are arranged anew, and its energy is taken against the layer alone, as its own search arranged it, which needn't be the lowest way. What is added can squeeze the spectators into the rest of a small cell, which can cost more than on a wide face at this coverage. Only a metal atom that is added, bare or in a complex, may bond to spectators, and not if one of its ligands is their like. Any other bond to one counts as another species, and so as another step. Whether such a layer would form, or last at a process's temperature, isn't tested here.", "the_layer_alone_in_rev-vdW-DF2": {"copies_by_their_bonds": {"F to 2 Mo": 8}}, "known_errors": ["Against 9 binding energies of H, O and small molecules on Ru, Rh and Ir, derived from measurements, the mean absolute error was 0.33 eV (29% of the mean size) in rev-vdW-DF2, 0.49 (43%) in r²SCAN+rVV10, 0.33 (29%) in optB88-vdW and 0.29 (25%) in RPBE. In rev-vdW-DF2, all of them were too strong. RPBE's error is mostly that of NH₃ and two alkanes, which it binds too weakly or not at all. In rev-vdW-DF2, 7 differences between them of over 0.2 eV (0.61 on average) were 25% off, and 100% had the right sign. So rev-vdW-DF2 missed our pass mark (0.2 eV and 25%, with differences under 50% off and 85% right in sign). Trends between faces are barely tested. No measured case had a halogen, a precursor or a large ligand, or was on Mo or a compound.", "That check is of clean faces. Among spectators only two values were checked, water's binding among O on Ru and CO's barrier to burning among O on Rh (with 0.44 of a layer, against the measured 0.5), and the mean absolute error was 0.18 eV (20% of the mean size) in rev-vdW-DF2, 0.33 (37%) in r²SCAN+rVV10, 0.18 (21%) in optB88-vdW and 0.27 (30%) in RPBE. These are too few for a pass.", "A lower arrangement may exist. A fragment that is no step's reactant has seldom had such a start.", "Of 161 random states and tops on covered faces, a search twice as long from another seed found one lower by over 0.1 eV for 29 (18%), by 1.12 eV at most, and only a higher one for 25. It found one for 1 of the 2 that had none.", "In 14 random cases with no spin in the narrower cells, VASP's r²SCAN+rVV10 gave the saddles' heights over their two ends within 0.008 eV of this program's on average (1.0% of their mean size), and 0.04 eV at worst."], "search": "The learned potential PET-MAD relaxed 56 starts, and then 32 changes to the lowest. Some were set aside, as it broke up (16 starts); it bonded to a spectator (2 starts); a spectator rose out of contact with the slab (2 starts). Another learned potential relaxed the lowest again. DFT relaxed 5 of the proposed structures.", "reaction": "2 SiH4(g) → SiH3SiH2* + 1.5 H2(g)", "its_energy_eV": {"covered": {"rev-vdW-DF2": -3.05, "r²SCAN+rVV10": -3.71, "optB88-vdW": -2.64, "RPBE": -1.79, "range": "1.92 eV, 69% of their mean size (1.07 eV without RPBE)", "signs": "agree"}, "clean": {"rev-vdW-DF2": -2.25, "r²SCAN+rVV10": -2.47, "optB88-vdW": -2.1, "RPBE": -1.59}}, "rise_from_the_clean_face_eV": {"rev-vdW-DF2": -0.8, "r²SCAN+rVV10": -1.24, "optB88-vdW": -0.55, "RPBE": -0.2, "range": "1.04 eV, 149% of their mean size (0.69 eV without RPBE)", "signs": "agree"}, "in_rev-vdW-DF2": {"bonded": "Si to 3 Mo (×2); H to 1 Mo (×3)", "bonded_on_the_clean_face": "Si to 3 Mo; H to 1 Mo (×2)", "bonds_to_the_slab_Å": {"Si1–Mo(s)": [2.52, 2.53, 2.59], "H2–Mo(s)": [1.85], "Si4–Mo(s)": [2.51, 2.57, 2.58], "H5–Mo(s)": [1.86], "H7–Mo(s)": [1.83]}, "own_bonds_Å": {"Si1–H2": 1.7, "Si1–H3": 1.5, "Si1–Si4": 2.8, "Si4–H5": 1.7, "Si4–H6": 1.49, "Si4–H7": 1.75}, "bader_charge_e": -0.74, "bader_charges_e": {"Si1": 0.82, "H2": -0.54, "H3": -0.6, "Si4": 1.2, "H5": -0.53, "H6": -0.6, "H7": -0.49}, "work_function_eV": {"the_layer_alone": 5.54, "with_it": 5.22}, "wavenumbers_cm-1": "129 166 207 237 324 336 344 440 472 478 539 584 618 941 1121 1139 1448 1471 1532 2118 2147", "to_the_nearest_spectators_Å": ["H7–F(l) 2.70", "H5–F(l) 2.96", "H5–F(l) 3.09"], "structure_Å": "Si1 0.00 0.00 1.88; H2 -1.54 -0.70 1.81; H3 0.05 -0.04 3.37; Si4 -0.87 2.66 1.88; H5 -2.45 2.02 1.77; H6 -0.89 2.72 3.37; H7 -0.75 4.40 1.74; Mo(s) 1.38 -0.99 -0.08; Mo(s) 0.49 1.58 -0.02; Mo(s) -1.40 -0.91 -0.02; Mo(s) -0.38 4.19 -0.05; Mo(s) -2.32 1.80 -0.07; F(l) -2.91 5.99 1.45; F(l) -4.74 0.16 1.56; F(l) -5.39 2.96 1.74"}, "run_times": ["a search for a fragment's layers with the learned potential PET-MAD (90 atoms): 5,253 s on 16 vCPUs (AMD EPYC).", "anneals by molecular dynamics, and relaxations with a learned potential, and not DFT (72 atoms): 98 s on one shared H100.", "relaxations with a learned potential, and not DFT, 2 runs (72 to 79 atoms): 1 to 2 s each on one shared H100.", "rev-vdW-DF2 relaxation of a slab in our DFT code, 10 runs (72 to 79 atoms): 40 to 514 s each on 16 vCPUs (AMD EPYC, Intel Xeon).", "rev-vdW-DF2 single point on a slab in our DFT code, with a search for lower electronic states, 4 runs (72 to 79 atoms): 21 to 1,067 s each on 16 vCPUs (AMD EPYC, Intel Xeon).", "a search for a fragment's poses with the learned potential PET-MAD (71 atoms): 104 s on 16 vCPUs (AMD EPYC).", "a search for a fragment's poses among spectators with the learned potential PET-MAD (79 atoms): 345 s on 16 vCPUs (Intel Xeon).", "r²SCAN+rVV10 single point on a slab in our DFT code, with a search for lower electronic states, 2 runs (72 to 79 atoms): 111 to 123 s each on 16 vCPUs (AMD EPYC).", "optB88-vdW single point on a slab in our DFT code, with a search for lower electronic states, 2 runs (72 to 79 atoms): 41 to 48 s each on 16 vCPUs (AMD EPYC).", "RPBE single point on a slab in our DFT code, with a search for lower electronic states, 2 runs (72 to 79 atoms): 32 to 80 s each on 16 vCPUs (AMD EPYC, Intel Xeon).", "rev-vdW-DF2 force constants of an adsorbate by finite differences in our DFT code, 2 runs (79 atoms): 195 to 956 s each on 16 vCPUs (AMD EPYC, Intel Xeon)."]}